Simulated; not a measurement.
{"formula": "Sr2Cu2CoO2S2", "space_group": "I4/mmm", "property": "infrared spectrum", "method": {"name": "r²SCAN, from the harmonic vibrations at Γ and the Born charges, with those charges from Berry phases, and with the electronic permittivity in PBEsol+U (U = 3.32 eV on Co)", "program": "dft", "known_error": "In our tests of r²SCAN on 200 measured infrared and Raman lines of 41 crystals, half of the frequencies were within 1.6% and nine in ten within 7%, soft ones worst, but no intensity was compared with a measurement; none of those tests was on a magnet."}, "notes": ["By symmetry, the optical modes are 2A1g + B1g + 3Eg, seen in Raman spectra alone; 4A2u + 5Eu, seen in infrared spectra alone; and B2u, seen in neither.", "Only a few kinds of bond are examined in naming a mode's motion, so it may also stretch others.", "The magnetic order has less symmetry than the atoms, and the modes are averaged over its domains, so any splitting that it causes is left out.", "The lines are at their harmonic, transverse frequencies. Stability away from Γ wasn't calculated. Intensities are areas, averaged over directions and for a mole of the formula as it's written. A relative one has the largest as 100, and is null where symmetry forbids the line. Brackets give the direction of the field that is absorbed. Only the main shares of the kinetic energy are given.", "The remaining notes are on the crystal's structure and ground state.", "r²SCAN can choose the wrong magnetic order, or give one to a crystal that really has none.", "r²SCAN puts the magnetic metals Cr, Fe and Co too low in energy beside many of their compounds, so this crystal's energy above the hull may be too high."], "caution": "Some of these results are doubtful; see the notes after them.", "structure": {"cell": {"a": 3.94, "c": 18.192}, "sites": [["Sr", "4e", 0, 0, 0.4076], ["Cu", "4d", 0, 0.5, 0.25], ["Co", "2a", 0, 0, 0], ["O", "4c", 0, 0.5, 0], ["S", "4e", 0, 0, 0.174]], "relaxed_in": "r²SCAN", "starting_structure": "a measured one from the Crystallography Open Database"}, "values": {"infrared_active_lines": 9, "strongest_line_cm-1": 323, "its_intensity_km_per_mol": 1259, "total_intensity_km_per_mol": 4251, "highest_polar_longitudinal_frequency_cm-1": 579, "lines": [{"frequency_cm-1": 66, "symmetry": "Eu (⊥ c)", "relative_intensity": 0, "raman_active": false, "kinetic_energy": "Cu 65%, Sr 20%"}, {"frequency_cm-1": 70, "symmetry": "Eg", "relative_intensity": null, "raman_active": true, "kinetic_energy": "Cu 82%"}, {"frequency_cm-1": 93, "symmetry": "B1g", "relative_intensity": null, "raman_active": true, "kinetic_energy": "Cu 100%"}, {"frequency_cm-1": 100, "symmetry": "A2u (∥ c)", "relative_intensity": 5, "raman_active": false, "kinetic_energy": "Cu 44%, Co 30%"}, {"frequency_cm-1": 108, "symmetry": "Eg", "relative_intensity": null, "raman_active": true, "kinetic_energy": "Sr 93%"}, {"frequency_cm-1": 151, "symmetry": "A2u (∥ c)", "relative_intensity": 9, "raman_active": false, "kinetic_energy": "Co 49%, Sr 45%"}, {"frequency_cm-1": 153, "symmetry": "Eu (⊥ c)", "relative_intensity": 33, "raman_active": false, "kinetic_energy": "S 75%"}, {"frequency_cm-1": 155, "symmetry": "A2u (∥ c)", "relative_intensity": 35, "raman_active": false, "kinetic_energy": "S 65%, Cu 26%"}, {"frequency_cm-1": 172, "symmetry": "Eu (⊥ c)", "relative_intensity": 43, "raman_active": false, "kinetic_energy": "Sr 41%, Co 37%"}, {"frequency_cm-1": 187, "symmetry": "A1g", "relative_intensity": null, "raman_active": true, "kinetic_energy": "Sr 93%"}, {"frequency_cm-1": 202, "symmetry": "B2u", "relative_intensity": null, "raman_active": false, "kinetic_energy": "O 100%"}, {"frequency_cm-1": 229, "symmetry": "Eg", "relative_intensity": null, "raman_active": true, "kinetic_energy": "S 86%"}, {"frequency_cm-1": 275, "symmetry": "A1g", "relative_intensity": null, "raman_active": true, "kinetic_energy": "S 93%"}, {"frequency_cm-1": 323, "symmetry": "Eu (⊥ c)", "relative_intensity": 100, "raman_active": false, "kinetic_energy": "O 83%, Co 17%"}, {"frequency_cm-1": 341, "symmetry": "A2u (∥ c)", "relative_intensity": 42, "raman_active": false, "kinetic_energy": "O 85%"}, {"frequency_cm-1": 556, "symmetry": "Eu (⊥ c)", "relative_intensity": 70, "raman_active": false, "kinetic_energy": "O 91%", "motion": "stretches Co–O"}]}, "ground_state": {"method": "r²SCAN", "program": "dft", "energy_above_hull_meV_per_atom": 65, "magnetic_order": "antiferromagnetic"}, "notes_on_the_results": {"notes": ["HSE06 gave no electronic permittivity. The response to a field didn't converge with the k-points of our usual mesh, and no finer one was run. So PBEsol stood in for HSE06, with a U of 3.32 eV on Co. In our tests PBEsol+U's value was 8 to 34% above HSE06's in seven magnets, and 81% in one with a narrow gap, so it doesn't compare well with another crystal's in HSE06.", "The Born charges, as means over directions and each element's atoms, are 2.76 for Sr, 0.78 for Cu, 2.36 for Co, −2.59 for O and −2.13 for S. A line's dipole needn't follow from the mean Born charges, since their principal values run from 0.39 to 0.98 for Cu, from 1.45 to 2.81 for Co and from −3.27 to −2.19 for O.", "The remaining notes are on the crystal's structure and ground state.", "In its magnetic order, a distortion strains the crystal by up to 0.9%, which is averaged out in the structure that is given.", "Without a U, the gap in r²SCAN of a compound with moments on an open d shell can be several times too narrow."]}, "run_times": {"this_property": ["r²SCAN finite-difference Γ-point phonons with their ground state (18 atoms, 120 k-points, spin-polarised): 25 min on 16 vCPUs (AMD EPYC).", "r²SCAN single point with Berry-phase polarisation, 13 runs (18 atoms, 7×7×7 k-mesh, spin-polarised): 2.9 to 12 min each on 16 vCPUs (AMD EPYC), summing to 76 min.", "HSE06 single point (18 atoms, 32 k-points, spin-polarised): 53 s on 16 vCPUs (AMD EPYC).", "HSE06 DFPT permittivity and Born charges with their ground state (18 atoms, 32 k-points, spin-polarised): 25 min on 32 vCPUs (AMD EPYC).", "PBEsol+U single point, 5 runs (18 atoms, spin-polarised): from 10 s (24 k-points, light settings) to 31 s (128 k-points) on 4 vCPUs (AMD EPYC), summing to 93 s.", "PBEsol+U search for the lowest filling of the orbitals, 2 runs (18 atoms, 15 k-points, spin-polarised, light settings): 6 to 33 s each on 4 vCPUs (AMD EPYC).", "PBEsol+U single point with band energies (18 atoms, 128 k-points, bands at 44 k-points, spin-polarised): 20 s on 16 vCPUs (AMD EPYC).", "PBEsol+U single point with band energies (18 atoms, 128 k-points, bands at 5 k-points, spin-polarised): 34 s on 4 vCPUs (AMD EPYC).", "PBEsol+U DFPT permittivity and Born charges with their ground state (18 atoms, 120 k-points, 800-point k-mesh for the field's response in a reduced basis, spin-polarised): 12 min on 32 vCPUs (AMD EPYC).", "Together these used 47 vCPU-hours."]}}